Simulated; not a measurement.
{"formula": "Cu2ZnO4", "space_group": "R3m", "property": "Bader charges", "method": {"name": "r²SCAN, with Bader's analysis of the density", "program": "our DFT code", "known_error": "In our tests on over 100 crystals, our DFT code's and VASP's mean charges of an element differed by 0.01 e in the median, and by about 0.3 e at most, in perchlorates, where our DFT code's match a calculation with all the electrons."}, "notes": ["Sites are numbered by element in the order of the structure's list, and are given only where an element's atoms differ by 0.05 e or more.", "A Bader charge is not an oxidation state: in a salt it's usually smaller, and in an alloy it also counts how the atoms share the space.", "Our own script averages the atoms' charges, and gives any maximum of the density on a bond between two like atoms of a non-metal or metalloid to those atoms.", "Electrons between the atoms, as in an electride, count as an atom's unless the density has a maximum there.", "The remaining notes are on the crystal's structure and ground state.", "Without a U, r²SCAN can turn an insulating oxide or halide with moments into a metal.", "r²SCAN can give a metal moments that are too large, or that the real one lacks, and can choose the wrong order."], "values": {"mean_charges_e": {"Cu": 1.39, "Zn": 1.4, "O": -1.05}, "charges_of_unlike_sites_e": {"Cu1": 1.26, "Cu2": 1.44, "Zn1": 1.43, "Zn2": 1.36, "O1": -1.02, "O2": -1.04, "O3": -1.09, "O4": -1.01}, "mean_basin_volumes_Å3": {"Cu": 8.3, "Zn": 9.2, "O": 11.3}}, "structure": {"cell": {"a": 5.829, "c": 14.469}, "sites": [["Cu", "3a", 0, 0, 0], ["Cu", "9b", 0.1672, 0.8328, 0.2093], ["Zn", "3a", 0, 0, 0.3772], ["Zn", "3a", 0, 0, 0.7535], ["O", "3a", 0, 0, 0.136], ["O", "3a", 0, 0, 0.6165], ["O", "9b", 0.1544, 0.8456, 0.4664], ["O", "9b", 0.1773, 0.8227, 0.9539]], "relaxed_in": "r²SCAN", "starting_structure": "a calculated one from the Materials Project"}, "ground_state": {"method": "r²SCAN", "program": "our DFT code", "energy_above_hull_meV_per_atom": 85, "magnetic_order": "antiferromagnetic"}, "notes_on_the_results": {"notes": ["The remaining notes are on the crystal's structure and ground state.", "The crystal lies 85 meV per atom above another structure of this formula, one from the Materials Project in space group Fd-3m."]}, "run_times": {"this_property": ["Our DFT code, r²SCAN single point with Bader charges (28 atoms, 392 k-points, spin-polarised): 2.2 min on 16 vCPUs (AMD EPYC)."]}}